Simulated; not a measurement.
{"formula": "Pa2Np2S7", "space_group": "Cm", "property": "electric field gradients and quadrupole couplings", "method": {"name": "r²SCAN", "program": "dft", "known_error": "In our tests on 74 crystals, none a known magnet or with a U, 83 quadrupole couplings lay typically 10% from the measured ones, but small ones can be far off, and in four salts with nearly degenerate d orbitals Fe's Mössbauer splittings were mostly 1.6 to 3 times too large."}, "notes": ["The gradients are for atoms at rest. Vzz is the tensor's principal value of largest size. A coupling is the size of eQVzz/h, for the isotope's tabulated quadrupole moment Q (Stone, IAEA, INDC(NDS)-0833, 2021). A site's number counts its element's sites in the structure's order.", "Spin–orbit coupling is left out, which can move the gradients at and beside Pa and Np. In our tests it moved some heavy elements' by next to nothing, and Bi's in Bi₂Se₃ by over half.", "The gradients are those of the magnetic state, whose order, uneven filling of the orbitals or slight distortion can give a site a gradient or an asymmetry that the structure's symmetry forbids. Where it makes a site's atoms differ, the largest is given. An NQR line leaves out the hyperfine field of that order, which would split it.", "The remaining notes are on the crystal's structure and ground state.", "Few compounds of Pa have been made, so a missing competing phase is likelier than usual.", "A partly filled 5f shell has several states in r²SCAN, and a calculation can end in one that is up to 0.1 eV per atom above the lowest, with another gap and another ranking of the magnetic orders. An order of the 5f electrons can distort a crystal far more here than it really does: in our tests it strained a cubic one by 3.5%.", "The ground state's moments on protactinium and neptunium are the spins alone, without the orbital moments that spin–orbit coupling brings. The real moments on protactinium and neptunium, and their order, may be quite different, or they may vanish.", "r²SCAN puts the filled 5f levels of protactinium and neptunium too high and the empty ones too low, so the real gap may be much wider than r²SCAN's.", "The ground state's two gaps alone don't show whether spin–orbit coupling has inverted the bands.", "With spin–orbit coupling a gap in r²SCAN is usually too narrow, unless the bands are inverted, so it needn't be nearer the real one than the gap without.", "r²SCAN can choose the wrong magnetic order, or give one to a crystal that really has none."], "caution": "Some of these results are doubtful; see the notes after them.", "structure": {"cell": {"a": 16.41, "b": 3.904, "c": 8.734, "beta": 119.66}, "sites": [["Pa", "2a", 0, 0, 0], ["Pa", "2a", 0.4818, 0, 0.4657], ["Np", "2a", 0.2358, 0, 0.4685], ["Np", "2a", 0.7298, 0, 0.9212], ["S", "2a", 0.1217, 0, 0.6305], ["S", "2a", 0.209, 0, 0.1268], ["S", "2a", 0.3472, 0, 0.8589], ["S", "2a", 0.5397, 0, 0.8274], ["S", "2a", 0.5896, 0, 0.2773], ["S", "2a", 0.8716, 0, 0.5311], ["S", "2a", 0.9136, 0, 0.2093]], "relaxed_in": "r²SCAN", "starting_structure": "a calculated one from the Alexandria database"}, "values": {"sites": {"Pa1": {"Vzz_1e21_V_per_m2": null}, "Pa2": {"Vzz_1e21_V_per_m2": null}, "Np1": {"Vzz_1e21_V_per_m2": null}, "Np2": {"Vzz_1e21_V_per_m2": null}, "S1": {"Vzz_1e21_V_per_m2": 3.09, "asymmetry": 0.9, "Vzz_axis": "along b", "isotope": "33S", "quadrupole_coupling_size_MHz": 5.18, "highest_NQR_line_MHz": 2.92}, "S2": {"Vzz_1e21_V_per_m2": -3.09, "asymmetry": 0.87, "Vzz_axis": "along b", "isotope": "33S", "quadrupole_coupling_size_MHz": 5.18, "highest_NQR_line_MHz": 2.9}, "S3": {"Vzz_1e21_V_per_m2": -2.76, "asymmetry": 0.55, "Vzz_axis": "at 85° to its shortest bond (to Pa)", "isotope": "33S", "quadrupole_coupling_size_MHz": 4.64, "highest_NQR_line_MHz": 2.43}, "S4": {"Vzz_1e21_V_per_m2": 2.52, "asymmetry": 0.27, "Vzz_axis": "at 47° to its shortest bond (to Pa)", "isotope": "33S", "quadrupole_coupling_size_MHz": 4.23, "highest_NQR_line_MHz": 2.14}, "S5": {"Vzz_1e21_V_per_m2": -1.96, "asymmetry": 0.04, "Vzz_axis": "towards a neighbouring Pa", "isotope": "33S", "quadrupole_coupling_size_MHz": 3.28, "highest_NQR_line_MHz": 1.64}, "S6": {"Vzz_1e21_V_per_m2": -2.91, "asymmetry": 0.19, "Vzz_axis": "at 81° to its shortest bond (to Np)", "isotope": "33S", "quadrupole_coupling_size_MHz": 4.88, "highest_NQR_line_MHz": 2.46}, "S7": {"Vzz_1e21_V_per_m2": 1.57, "asymmetry": 0.29, "Vzz_axis": "at 45° to its shortest bond (to Pa)", "isotope": "33S", "quadrupole_coupling_size_MHz": 2.63, "highest_NQR_line_MHz": 1.33}}}, "ground_state": {"method": "r²SCAN", "program": "dft", "energy_above_hull_meV_per_atom": 22, "magnetic_order": "antiferromagnetic"}, "notes_on_the_results": {"notes": ["In 10²¹ V/m², Vzz comes out as +29.9 (asymmetry 0.51) at Pa1, +27.5 (asymmetry 0.96) at Pa2, +20.5 (asymmetry 0.35) at Np1 and +12.6 (asymmetry 0.61) at Np2. That isn't given as a value, since the f shell may be partly filled, and this calculation can't be relied on for which of its orbitals are filled.", "By Löwdin's projections, S1's p orbital along the axis of Vzz holds 1.48 electrons, and the two across it 1.53 each on average; S2's p orbital along the axis of Vzz holds 1.57 electrons, and the two across it 1.51 each on average; S6's p orbital along the axis of Vzz holds 1.59 electrons, and the two across it 1.49 each on average. These counts move charge from anions to cations, so they compare only between sites with like neighbours, and to about 0.03 electron. In our tests an imbalance of under 0.2 electron followed the gradient poorly.", "Where the asymmetry is near 1, Vzz's sign and axis say little.", "The remaining notes are on the crystal's structure and ground state.", "The crystal's relaxation began in space group Imm2 with 11 atoms in the primitive cell, and didn't keep that symmetry."]}, "run_times": {"this_property": ["r²SCAN single point with electric field gradients (22 atoms, 84 k-points, spin-polarised): 3.0 min on 16 vCPUs (Intel Xeon).", "r²SCAN single point (22 atoms, 84 k-points, spin-polarised): 3.8 min on 16 vCPUs (Intel Xeon).", "Together these used 1.8 vCPU-hours."]}}